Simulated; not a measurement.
{"formula": "C13H12Cl2O5", "space_group": "P2_1", "property": "refractive index and optical absorption", "method": {"name": "r²SCAN+rVV10 by independent particles, moved to HSE06's gap, without excitons, local fields, phonons or spin–orbit coupling", "program": "dft", "known_error": "In our tests on three crystals of molecules or rare-gas atoms the refractive index was 6 to 9% too high, partly because their relaxed cells are denser than the measured ones."}, "notes": ["Local fields, which are strong in a molecule or a molecular ion, would lower the index most along its bonds, and can halve the birefringence, though they hardly changed a carbonate's.", "The onsets rest on HSE06's gap, which is too narrow in such crystals, and leave out excitons, which lower a real edge and so take back much of that error, or reverse it. In our two tests, that gap lay 0.3 and 0.4 eV above the measured edge of absorption.", "Coordinates of k are in the reciprocal axes of the conventional cell.", "The remaining notes are on the crystal's structure and ground state.", "In a crystal of molecules, the gap in r²SCAN+rVV10 was typically 35 to 45% narrower than by G₀W₀ in our tests."], "values": {"refractive_index_at_long_wavelengths": 1.8, "electronic_permittivity": 3.24, "refractive_index_at_589_nm": 1.86, "refractive_index_at_589_nm_by_polarisation": {"along b": 1.62, "along a": 1.86, "perpendicular to the ab plane": 2.07}, "birefringence_at_long_wavelengths": 0.365, "birefringence_at_589_nm": 0.45, "abbe_number": 16, "onset_of_direct_absorption_at_1_per_μm_eV": 4.0, "onset_above_band_gap_eV": 0.16, "onset_of_direct_absorption_at_10_per_μm_eV": 4.04, "direct_absorption_at_589_nm_per_μm": 0, "efficiency_of_an_ideal_solar_cell_0.5_μm_thick_by_direct_absorption_percent": 0.0}, "structure": {"cell": {"a": 9.368, "b": 6.53, "c": 10.441, "beta": 100.68}, "sites": [["C", "2a", 0.0169, 0, 0.3338], ["C", "2a", 0.1069, 0.4897, 0.7843], ["C", "2a", 0.1654, 0.9927, 0.2949], ["C", "2a", 0.2913, 0.986, 0.5338], ["C", "2a", 0.2911, 0.9903, 0.405], ["C", "2a", 0.304, 0.4864, 0.2055], ["C", "2a", 0.3089, 0.494, 0.3383], ["C", "2a", 0.4254, 0.9854, 0.6255], ["C", "2a", 0.4307, 0.9785, 0.7597], ["C", "2a", 0.4547, 0.9705, 0.0309], ["C", "2a", 0.4344, 0.4786, 0.1571], ["C", "2a", 0.4447, 0.4919, 0.4251], ["C", "2a", 0.4493, 0.4941, 0.5623], ["H", "2a", 0.0029, 0.8663, 0.3937], ["H", "2a", 0.0462, 0.2906, 0.3759], ["H", "2a", 0.1719, 0.8567, 0.2347], ["H", "2a", 0.1781, 0.1244, 0.2328], ["H", "2a", 0.2113, 0.507, 0.7549], ["H", "2a", 0.1892, 0.9834, 0.568], ["H", "2a", 0.2126, 0.5136, 0.4813], ["H", "2a", 0.2009, 0.4881, 0.1383], ["H", "2a", 0.3304, 0.9734, 0.7968], ["H", "2a", 0.389, 0.8353, 1], ["H", "2a", 0.3903, 0.1085, 0.0045], ["H", "2a", 0.4944, 0.9663, 0.1356], ["O", "2a", -0.0043, 0.1758, 0.407], ["O", "2a", 0.1839, 0.5052, 0.3846], ["O", "2a", 0.3422, 0.4965, 0.6154], ["O", "2a", 0.4183, 0.9931, 0.3573], ["O", "2a", 0.4175, 0.4727, 0.0267], ["Cl", "2a", 0.0932, 0.6952, 0.8955], ["Cl", "2a", 0.1074, 0.2466, 0.8624]], "relaxed_in": "r²SCAN+rVV10", "starting_structure": "a measured one from the Crystallography Open Database"}, "ground_state": {"method": "r²SCAN+rVV10", "program": "dft", "energy_above_hull_meV_per_atom": 246, "magnetic_order": "none"}, "notes_on_the_results": {"notes": ["Every transition is moved up by 0.71 eV, which makes the least direct gap 3.83 eV, as in HSE06. That is also its band gap.", "The transition across r²SCAN+rVV10's least direct gap, at the zone-boundary point k = (0.5, 0, −0.5), is forbidden or nearly so: its Kane energy 2|p|²/m is under 0.01 eV. The first transition at that point whose mean Kane energy is 1 eV or more lies 0.20 eV higher.", "Some polarisation reaches 1 per μm at 3.99 eV, and at 4.46 eV all of them do, a spread of 0.47 eV. The first polarisation lies at 24° from c and the last along b, 90° apart.", "Up to 11 eV, the mean ε₂, smoothed by 0.1 eV, has peaks of 4.7 at 4.2 eV, 4.5 at 4.7 eV and 1.9 at 7.5 eV.", "The remaining notes are on the crystal's structure and ground state.", "Its volume ends 6% smaller than in the measured structure from which it began. The calculation leaves out thermal and zero-point expansion."]}, "run_times": {"this_property": ["HSE06 single point with band energies (64 atoms, 12 k-points, bands at 6 k-points): 59 s on 16 vCPUs (Intel Xeon).", "r²SCAN+rVV10 single point with independent-particle optics (64 atoms, 32 k-points, 16-point k-mesh for the optics, 261 bands, k·p interpolation between the k-points): 87 s on 16 vCPUs (Intel Xeon).", "r²SCAN+rVV10 single point with independent-particle optics (64 atoms, 32 k-points, 1 k-point for the optics, 89 empty bands): 69 s on 16 vCPUs (Intel Xeon).", "Together these used 57 vCPU-minutes."]}}